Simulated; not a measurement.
{"material": "amorphous Zr₃₉Te₆₁ oxide", "family": "optical oxide films and glasses", "design": {"base": "Te", "second": "Zr", "second_percent": 39, "third": null, "third_percent": 0, "fourth": null, "fourth_percent": 0}, "nominal_atomic_percent": {"O": 66.67, "Te": 20.33, "Zr": 13.0}, "method": "One cell of this glass, which learned potentials quenched from the melt and DFT then relaxed. One cell's values scatter about the glass's. Springs kept the hot anions from pairing. So fast a quench leaves more disorder than a real glass has, and the composition may really crystallise or unmix. VASP then calculated the cells in r²SCAN+rVV10 at one k-point, without spin. A cell counts as relaxed if no force is over 0.15 eV/Å. A learned potential proposes how the ions follow a strain or a field, and directions in which it slides are pinned. That can leave one cell's modulus a fifth too high. The moduli are Voigt's averages, an upper bound. Neighbours are counted within 1.32 times the cation's usual distance to its three nearest anions, and their means are over the cations. The mean bond length averages each kind of bond's median. The formation energy is from the elements' crystals and molecules, whose runs had their own cutoff and k-meshes, with no correction. The electrons' responses are plain r²SCAN's. The spectrum is of independent electrons on a finer mesh, with the empty bands raised by HSE06's shift. Tauc's line is fitted where α is 30,000 to 200,000 per cm, and no gap is given where it ends well below the cells' lowest transitions. The index is at 633 nm, from ε∞ in a finite field, with that spectrum's dispersion.", "check_against_measurements": {"summary": "Against measurements on dense films and bulk glasses of oxides and oxynitrides, this method's mean error, and its root-mean-square error in a change, were: density 1% low and 5% (45 cases); Young's modulus 18% low and 21% (29 cases); index 1% high and 3% (34 cases); dielectric constant κ 3% low and 37% (76 cases); Tauc gap 13% low and 23% (31 cases, and 1 with no value). Over amorphous materials of all sorts, they were 1% high and 2% for 50 bond lengths, and 1% high and 13% for 53 coordination numbers. No formation energy or thermal conductivity was compared.", "properties": {"density": {"bar": "met", "least_change_taken_as_resolved": "12%"}, "Young's modulus": {"bar": "missed, with an error in a change of 21% (23% among films), against a bar of 11% and 64% for predicting no change", "least_change_taken_as_resolved": "26%"}, "refractive index": {"bar": "missed, with an error in a change of 4.1% among films, against a bar of 3.5% and 19% for predicting no change", "least_change_taken_as_resolved": "7%"}, "dielectric constant κ": {"bar": "missed, with an error in a change of 37% (45% among films), against a bar of 15% and 90% for predicting no change", "least_change_taken_as_resolved": "57%"}, "Tauc gap": {"bar": "missed, with an error in a change of 23%, against a bar of 9% and 39% for predicting no change", "least_change_taken_as_resolved": "26%"}, "mean bond length": {"bar": "missed, with an error in a change of 2.7% among films, against a bar of 2% and 22% for predicting no change", "least_change_taken_as_resolved": "4%"}, "mean coordination number": {"bar": "missed, with an error in a change of 13% (15% among films), against a bar of 10% and 69% for predicting no change", "least_change_taken_as_resolved": "17%"}}}, "known_limit": "In the comparison with measurements, five of nine films with much La or Zr had a calculated κ of 1.6 to 1.8 times the measured one, though two of LaLuO₃ had a third too little. So a rise in κ that comes from adding either may not be real.", "atoms_in_the_cell": {"O": 68, "Te": 21, "Zr": 13}, "density_g_per_cm3": 5.205, "youngs_modulus_gpa": 53.01, "mean_coordination": 4.882, "mean_bond_length_angstrom": 2.039, "formation_energy_ev_per_atom": -2.056, "static_dielectric_constant": 16.762, "refractive_index": 2.11, "tauc_gap_ev": 3.619, "bulk_modulus_gpa": 36.031, "shear_modulus_gpa": 21.123, "electronic_dielectric_constant": 4.224, "hse06_gap_between_levels_at_gamma_ev": 3.955, "failures": [], "structure_from_the_learned_potential": {"cubic_cell_side_angstrom": 11.597, "positions_angstrom": {"O": [[10.544, 3.468, 5.628], [8.169, 6.822, 5.091], [1.259, 7.18, 3.026], [7.245, 10.641, 0.284], [7.109, 3.176, 1.492], [2.202, 3.067, 11.396], [6.915, 8.747, 7.055], [6.054, 3.102, 4.2], [10.365, 6.045, 6.266], [3.225, 10.93, 1.128], [10.441, 8.402, 5.122], [1.133, 5.049, 4.466], [10.212, 2.322, 7.975], [1.982, 9.55, 7.291], [3.064, 0.435, 6.069], [7.803, 5.103, 11.346], [2.927, 5.587, 6.17], [5.243, 4.768, 1.085], [0.562, 0.709, 2.504], [0.772, 1.699, 5.11], [7.568, 9.346, 4.536], [7.424, 5.885, 2.486], [4.956, 10.451, 4.268], [4.901, 11.582, 10.716], [7.379, 7.908, 0.827], [7.352, 2.001, 10.793], [0.652, 4.279, 7.385], [8.631, 6.107, 8.073], [9.793, 9.367, 0.603], [1.129, 7.639, 5.788], [8.087, 3.746, 6.955], [9.685, 10.93, 2.921], [3.738, 7.062, 2.056], [2.812, 3.548, 2.554], [7.054, 0.469, 3.559], [10.336, 0.494, 0.357], [0.392, 0.07, 7.61], [1.228, 5.322, 1.059], [1.805, 8.435, 0.484], [4.456, 1.308, 3.103], [1.543, 7.014, 8.413], [4.62, 2.81, 9.758], [4.719, 2.182, 0.635], [9.544, 3.087, 0.366], [10.165, 10.987, 5.948], [5.294, 4.044, 6.69], [3.616, 7.997, 4.763], [9.4, 2.758, 2.799], [11.195, 9.202, 8.299], [5.167, 6.666, 10.954], [6.051, 7.757, 3.343], [0.934, 10.472, 10.134], [10.475, 7.423, 2.569], [6.595, 4.336, 9.183], [1.055, 10.48, 4.597], [4.555, 5.081, 3.877], [10.123, 5.762, 0.574], [3.425, 8.62, 9.744], [8.712, 10.338, 8.642], [6.242, 8.989, 9.82], [9.929, 5.093, 3.5], [7.299, 11.376, 6.294], [4.633, 9.793, 6.975], [9.074, 1.528, 5.137], [10.22, 4.681, 9.632], [4.844, 9.049, 0.987], [11.493, 7.436, 10.722], [5.505, 6.716, 5.992]], "Te": [[5.262, 11.047, 0.901], [6.541, 3.088, 7.816], [5.019, 7.651, 9.38], [6.977, 10.462, 7.952], [7.998, 7.756, 3.306], [1.773, 4.008, 5.947], [3.257, 10.958, 7.55], [8.979, 3.423, 4.518], [3.569, 1.634, 10.785], [5.47, 0.684, 4.582], [9.259, 6.041, 10.442], [1.308, 3.485, 1.408], [6.055, 5.077, 5.159], [10.989, 10.957, 9.107], [9.067, 7.439, 6.75], [8.411, 1.664, 0.806], [2.649, 7.44, 6.925], [10.97, 10.806, 1.55], [3.035, 9.054, 1.825], [1.768, 0.524, 3.984], [8.157, 9.141, 11.2]], "Zr": [[2.907, 6.417, 3.876], [5.581, 8.729, 5.285], [1.317, 8.459, 9.843], [5.675, 6.741, 1.368], [10.069, 4.33, 7.613], [4.937, 3.277, 2.55], [0.097, 9.616, 6.145], [8.872, 4.56, 1.704], [8.568, 11.141, 4.589], [11.192, 6.635, 4.286], [6.183, 3.642, 11.123], [0.178, 7.041, 1.127], [10.741, 1.381, 6.366]]}}, "structure_relaxed_by_dft": {"cubic_cell_side_angstrom": 11.648, "positions_angstrom": {"O": [[10.457, 3.414, 5.681], [8.087, 6.854, 5.086], [1.406, 6.885, 2.916], [7.211, 10.645, 0.478], [7.216, 3.246, 1.583], [2.399, 3.036, 0.119], [6.869, 8.831, 6.99], [6.59, 3.004, 4.258], [10.431, 6.082, 6.16], [3.232, 10.9, 1.347], [10.382, 8.465, 5.168], [1.052, 5.012, 4.507], [10.291, 2.327, 8.032], [1.925, 9.621, 7.354], [3.035, 0.447, 6.123], [7.88, 5.116, 11.426], [2.868, 5.622, 6.125], [5.355, 4.786, 1.073], [0.399, 0.59, 2.596], [0.697, 1.616, 5.152], [7.555, 9.356, 4.467], [7.457, 5.913, 2.501], [4.903, 10.549, 4.254], [4.921, 11.588, 10.972], [7.465, 7.921, 0.763], [7.607, 1.975, 10.988], [0.568, 4.442, 7.444], [8.551, 5.926, 7.824], [9.786, 9.483, 0.41], [1.112, 7.791, 5.726], [8.031, 3.447, 7.025], [9.607, 10.883, 2.82], [3.837, 6.997, 2.015], [3.066, 4.167, 2.637], [6.969, 0.42, 3.526], [10.312, 0.494, 0.367], [0.191, 0.005, 7.589], [1.053, 5.22, 0.861], [1.887, 8.413, 0.451], [4.438, 1.608, 3.343], [1.546, 7.083, 8.315], [4.748, 2.749, 9.958], [4.894, 2.162, 0.788], [9.739, 3.146, 0.536], [10.162, 11.075, 5.786], [5.257, 4.01, 6.874], [3.712, 7.845, 4.657], [9.425, 2.971, 2.995], [11.139, 9.212, 8.289], [5.224, 6.74, 10.956], [6.109, 7.784, 3.309], [0.897, 10.496, 10.074], [10.982, 8.085, 2.517], [6.731, 4.216, 9.284], [1.075, 10.473, 4.642], [4.873, 4.997, 4.097], [10.066, 6.042, 0.542], [3.434, 8.632, 9.73], [8.697, 10.48, 8.497], [6.215, 9.054, 9.769], [10.149, 5.616, 3.171], [7.217, 11.384, 6.197], [4.542, 9.815, 6.897], [8.905, 1.53, 5.159], [10.202, 4.761, 9.652], [4.863, 9.063, 1.034], [11.578, 7.504, 10.702], [5.471, 6.798, 6.195]], "Te": [[5.264, 11.033, 1.096], [6.481, 2.959, 7.957], [5.023, 7.683, 9.368], [6.944, 10.507, 7.882], [8.039, 7.738, 3.316], [1.67, 4.07, 6.025], [3.243, 10.992, 7.572], [8.701, 3.366, 4.672], [3.687, 1.629, 11.035], [5.481, 0.697, 4.659], [9.236, 6.103, 10.464], [1.519, 3.631, 1.657], [6.14, 5.208, 5.548], [10.947, 10.941, 9.133], [9.121, 7.37, 6.698], [8.658, 1.672, 0.931], [2.633, 7.519, 6.826], [10.942, 10.754, 1.512], [3.048, 8.966, 1.866], [1.673, 0.479, 3.992], [8.085, 9.251, 11.219]], "Zr": [[3.038, 6.146, 3.773], [5.536, 8.806, 5.215], [1.329, 8.49, 9.781], [5.748, 6.758, 1.303], [10.078, 4.308, 7.612], [5.332, 3.35, 2.67], [0.016, 9.696, 6.177], [9.002, 4.678, 1.763], [8.531, 11.142, 4.507], [11.35, 6.842, 4.196], [6.341, 3.586, 11.261], [0.221, 7.093, 1.064], [10.673, 1.4, 6.353]]}}, "run_times": ["melt and quench on the learned potential PET-MAD-S 1.6 (with VASP's single points, to correct its pressure), 6 runs (99 to 102 atoms): 4,211 to 6,076 s each on 4 vCPUs (AMD EPYC, Intel Xeon).", "r²SCAN+rVV10 relaxation in VASP, 6 runs (99 to 102 atoms): 504 to 4,029 s each on 16 vCPUs (AMD EPYC).", "r²SCAN response to a field in VASP, 4 runs (99 to 102 atoms): 2,239 to 5,151 s each on 16 vCPUs (AMD EPYC).", "r²SCAN+rVV10 force constants in VASP, 4 runs (99 to 102 atoms): 815 to 1,045 s each on 16 vCPUs (AMD EPYC).", "r²SCAN+rVV10 elastic constants in VASP, 6 runs (99 to 102 atoms): 846 to 1,831 s each on 16 vCPUs (AMD EPYC, Intel Xeon).", "HSE06 levels in VASP, 4 runs (99 to 102 atoms): 312 to 1,499 s each on 16 vCPUs (AMD EPYC).", "r²SCAN optical spectrum in VASP, 4 runs (99 to 102 atoms): 605 to 1,761 s each on 16 vCPUs (AMD EPYC, Intel Xeon)."]}